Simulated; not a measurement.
{"formula": "BaSnVF6", "space_group": "P1", "property": "refractive index and optical absorption", "method": {"name": "r²SCAN+U by independent particles, moved to HSE06's gap, without excitons, local fields, phonons or spin–orbit coupling", "program": "dft", "known_error": "We have no test on magnets, and in our tests on 54 other crystals with direct gaps over 1.2 eV, it missed the refractive index measured below the gap by 3% on average."}, "notes": ["In a magnet one shift for all transitions is crude, and those within an ion's own shell, which colour many such crystals, are missing.", "The onsets share the error of HSE06's gap. In our tests on 44 magnetic insulators of 3d metals, HSE06 missed the measured gap, mostly an edge of absorption, by 0.7 eV on average, and was usually too wide.", "Coordinates of k are in the reciprocal axes of the conventional cell.", "The remaining notes are on the crystal's structure and ground state.", "In our tests on five chlorides and bromides, the gap in r²SCAN with a U was up to 1.5 eV too narrow. We have tested no fluoride, whose gap may be several eV too narrow.", "r²SCAN+U can choose the wrong magnetic order, or give one to a crystal that really has none."], "caution": "The crystal's structure or ground state is in some doubt; see the notes after the results.", "structure": {"cell": {"a": 4.903, "b": 5.563, "c": 5.716, "alpha": 62.81, "beta": 86.71, "gamma": 82.53}, "sites": [["Ba", "1a", 0, 0, 0], ["Sn", "1a", 0.435, 0.3282, 0.3649], ["V", "1a", 0.7036, 0.6848, 0.6215], ["F", "1a", 0.0441, 0.4968, 0.5061], ["F", "1a", 0.3715, 0.9191, 0.689], ["F", "1a", 0.5175, 0.803, 0.2584], ["F", "1a", 0.5447, 0.3201, 0.7278], ["F", "1a", 0.8524, 0.0563, 0.4639], ["F", "1a", 0.892, 0.5441, 0.9751]], "relaxed_in": "r²SCAN+U (U = 1 eV on V)", "starting_structure": "a calculated one from the Alexandria database"}, "values": {"refractive_index_at_long_wavelengths": 1.7, "electronic_permittivity": 2.88, "refractive_index_at_589_nm": 1.73, "refractive_index_at_589_nm_by_polarisation": {"at 43° from a": 1.7, "at 49° from a": 1.72, "at 21° from b": 1.75}, "birefringence_at_long_wavelengths": 0.046, "birefringence_at_589_nm": 0.05, "abbe_number": 29, "onset_of_direct_absorption_at_1_per_μm_eV": 3.25, "onset_above_band_gap_eV": 0.24, "onset_of_direct_absorption_at_10_per_μm_eV": 5.97, "direct_absorption_at_589_nm_per_μm": 0, "efficiency_of_an_ideal_solar_cell_0.5_μm_thick_by_direct_absorption_percent": 2.3}, "ground_state": {"method": "r²SCAN+U", "program": "dft", "energy_above_hull_meV_per_atom": 107, "magnetic_order": "ferromagnetic", "kind_of_order_is_decided_in_this_method": false}, "notes_on_the_results": {"notes": ["Every transition is moved up by 0.85 eV, which makes the least direct gap 3.04 eV, as in HSE06. The band gap in HSE06 is 3.01 eV, and without phonons nothing is absorbed between the two.", "The transition across r²SCAN+U's least direct gap, at the zone-boundary point k = (0, 0.5, 0.5), is forbidden or nearly so: its Kane energy 2|p|²/m is under 0.01 eV. The first transition at that point whose mean Kane energy is 1 eV or more lies 2.96 eV higher.", "The polarisations' onsets lie close together: their spread, from where one reaches 1 per μm to where all do, is 0.04 eV.", "Up to 10 eV, the mean ε₂, smoothed by 0.1 eV, has peaks of 0.26 at 4.4 eV, 3.1 at 6.2 eV and 3.3 at 7.1 eV.", "Sunlight (AM1.5G) offers 1.8 mA/cm² above the band gap of 3.01 eV, of which a film 500 nm thick on a mirror, with no reflection at its front, absorbs 0.9. With only the radiative loss of a perfect absorber with that gap, a film's efficiency would be 2.3%.", "The remaining notes are on the crystal's structure and ground state.", "The magnetic order is undecided, since the lowest states are too close to rank with confidence."]}, "run_times": {"this_property": ["HSE06 single point with band energies (9 atoms, 60 k-points, bands at 7 k-points, spin-polarised): 33 s on 16 vCPUs (AMD EPYC).", "r²SCAN+U single point with independent-particle optics (9 atoms, 336 k-points, 81 bands, k·p interpolation between the k-points, spin-polarised): 80 s on 16 vCPUs (AMD EPYC).", "r²SCAN+U single point with independent-particle optics (9 atoms, 336 k-points, 1 k-point for the optics, 24 empty bands, spin-polarised): 63 s on 16 vCPUs (AMD EPYC).", "Together these used 47 vCPU-minutes."]}}